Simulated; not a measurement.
{"formula": "YScTe2", "space_group": "R3m", "property": "magnetic ground state among collinear orders", "method": {"name": "r²SCAN+rVV10", "program": "dft", "known_error": "On metals with no moment on V to Ni or in an f shell in our tests, it told rightly whether a magnet has a net moment or is an antiferromagnet in 4 of 7, gave moments to 7 of 18 that have no magnetic order, and made weak magnets' moments several times too large. Its competing phases and elements may have used any of our builds. Put on one zero, their energies agreed within 0.13 meV per atom in nine of ten, but about one magnetic run in fifty ended in another state."}, "notes": ["The moments are spins alone, and a site's is that within a sphere whose radius is about 0.4 of its atom's shortest bond.", "The values leave out spin–orbit coupling."], "caution": "Some of these results are doubtful; see the notes after them.", "values": {"magnetic_order": "antiferromagnetic", "kind_of_order_is_decided_in_this_method": false, "net_moment_μB_per_formula_unit": 0.0, "site_moments_μB": {"Y": [0.08, -0.08], "Sc": [0.12, -0.12]}, "list_of_orders": [{"order": "the ground state's order (spins opposed in all of the Sc–Sc pairs at 7.74 Å)", "energy_meV_per_magnetic_atom": -1.7}, {"order": "no moments", "energy_meV_per_magnetic_atom": 0}]}, "structure": {"cell": {"a": 4.118, "c": 22.107}, "sites": [["Y", "3a", 0, 0, 0], ["Sc", "3a", 0, 0, 0.1732], ["Te", "3a", 0, 0, 0.5798], ["Te", "3a", 0, 0, 0.7585]], "relaxed_in": "r²SCAN+rVV10", "starting_structure": "a calculated one from the Alexandria database"}, "ground_state": {"method": "r²SCAN+rVV10", "program": "dft", "energy_above_hull_meV_per_atom": 26}, "notes_on_the_results": {"notes": ["By their coarse meshes of k-points, the list's energies can be several meV off.", "Another structure of this formula, one from OQMD in space group P-3m1, lies 12 meV per atom below the crystal.", "The magnetic order is undecided, since the lowest states are too close to rank with confidence. The values are for one of them. Spins are parallel out to 4.12 Å, and opposed in all of the Sc–Y pairs at 4.26 Å and in none at 5.62 Å. The spins form (001) layers 3.5 to 3.8 Å apart, two up and two down. The pairs that Te bridges at over 140° are Sc–Te–Y at 5.93 Å (175°), all opposed. Only some starts reach its moments, and DFT often gives such a metal moments that the real one lacks, so this one's may not be real.", "This is the lowest state found from six collinear starts. The list's distances and energies, per Y or Sc atom, are from rougher runs with fewer k-points, on the structure relaxed from parallel spins. With the full k-points, and relaxed only where that promised a gain, this state lies 0.5 meV per Y or Sc atom below the state without moments. Relaxing this order promised next to no gain, so its structure is the one to which the parallel start relaxed."]}}